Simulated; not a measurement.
{"formula": "SrAuCrTe3", "space_group": "P2_1/m", "property": "phonon spectrum", "method": {"name": "harmonic phonons by finite displacements in r²SCAN+rVV10", "program": "Our DFT code for the forces and phonopy 4.13 for the interpolation, with our own scripts for the force constants and sums", "known_error": "In our tests of r²SCAN, 11 of 136 crystals with a measured structure had an imaginary mode, and in 7 crystals whose lowest mode was at 20i to 73i cm⁻¹, VASP's lay within 9 cm⁻¹ of it."}, "notes": ["The electrons are smeared by 0.15 eV, which weakens any anomaly that comes from the Fermi surface.", "The zone's boundary is listed only where a wave doubles the cell.", "r²SCAN can invent an imaginary mode in a magnetic metal: in our test it gave a stable ferromagnet (hcp Co) a large one, in two programs.", "The k-points can move a metal's low modes far: in our tests a denser mesh raised one by half in one metal, and made a large imaginary one real in another.", "A negative frequency is an imaginary one.", "Wavevectors q are in the reciprocal axes of the conventional cell.", "The values leave out spin–orbit coupling.", "The remaining notes are on the crystal's structure and ground state.", "r²SCAN+rVV10 can give a metal moments that are too large, or that the real one lacks, and can choose the wrong order."], "caution": "Some of these results are doubtful; see the notes after them.", "structure": {"cell": {"a": 8.181, "b": 4.237, "c": 9.631, "beta": 101.91}, "sites": [["Sr", "2e", 0.1875, 0.25, 0.2715], ["Au", "2e", 0.0734, 0.25, 0.5857], ["Cr", "2e", 0.662, 0.25, 0.1511], ["Te", "2e", 0.1204, 0.25, 0.8788], ["Te", "2e", 0.5629, 0.25, 0.8607], ["Te", "2e", 0.7082, 0.25, 0.4509]], "relaxed_in": "r²SCAN+rVV10", "starting_structure": "a calculated one from the Open Quantum Materials Database"}, "values": {"has_imaginary_modes": null, "highest_frequency_cm-1": 218, "optical_frequencies_at_gamma_cm-1": [25, 30, 31, 49, 55, 60, 68, 74, 76, 80, 86, 87, 91, 98, 100, 108, 109, 111, 111, 113, 113, 120, 124, 128, 131, 135, 136, 185, 190, 201, 203, 210, 216], "frequencies_at_zone_boundary_cm-1": {"q = (0, 1/2, 0)": [-5, -5, 39, 39, 58, 58, 64, 64, 75, 75, 86, 86, 92, 92, 98, 98, 103, 103, 109, 109, 114, 114, 120, 120, 128, 128, 135, 135, 139, 139, 189, 189, 198, 198, 212, 212], "q = (0, 1/2, 1/2)": [6, 6, 41, 41, 58, 58, 70, 70, 77, 77, 85, 85, 95, 95, 96, 96, 99, 99, 107, 107, 117, 117, 120, 120, 130, 130, 134, 134, 137, 137, 189, 189, 199, 199, 214, 214], "q = (1/2, 1/2, 0)": [11, 11, 39, 39, 64, 64, 66, 66, 74, 74, 80, 80, 92, 92, 95, 95, 103, 103, 105, 105, 112, 112, 126, 126, 130, 130, 134, 134, 141, 141, 189, 189, 198, 198, 209, 209], "q = (1/2, 1/2, 1/2)": [13, 13, 40, 40, 65, 65, 67, 67, 75, 75, 82, 82, 92, 92, 96, 96, 100, 100, 103, 103, 116, 116, 124, 124, 131, 131, 133, 133, 139, 139, 189, 189, 198, 198, 211, 211], "q = (1/2, 0, 1/2)": [16, 21, 29, 34, 45, 48, 58, 62, 63, 66, 69, 69, 84, 85, 90, 90, 94, 95, 100, 101, 108, 113, 117, 120, 122, 125, 127, 133, 135, 138, 184, 191, 201, 206, 212, 218], "q = (0, 0, 1/2)": [19, 21, 23, 30, 36, 39, 50, 54, 56, 67, 67, 78, 80, 84, 88, 96, 96, 103, 104, 107, 110, 112, 112, 120, 123, 124, 124, 129, 136, 137, 185, 190, 203, 205, 213, 216], "q = (1/2, 0, 0)": [21, 25, 30, 31, 43, 50, 56, 57, 60, 64, 66, 77, 78, 83, 88, 89, 89, 97, 100, 109, 110, 112, 120, 120, 122, 126, 128, 130, 134, 135, 184, 191, 201, 206, 208, 215]}, "dispersion_cm-1": {"(ζ, 0, 0)": {"ζ = 0": [0, 0, 0, 25, 30, 31, 49, 55, 61, 68, 74, 76, 80, 86, 87, 91, 98, 100, 108, 109, 111, 111, 113, 113, 120, 124, 128, 131, 135, 136, 185, 190, 201, 203, 210, 216], "ζ = 1/4*": [17, 18, 22, 31, 33, 39, 48, 60, 62, 67, 72, 75, 79, 86, 88, 89, 95, 95, 104, 109, 110, 113, 117, 117, 122, 125, 129, 132, 133, 135, 184, 191, 201, 204, 209, 216], "ζ = 1/2": [21, 25, 30, 31, 43, 50, 56, 57, 60, 64, 66, 77, 78, 83, 88, 89, 89, 97, 100, 109, 110, 112, 120, 120, 122, 126, 128, 130, 134, 135, 184, 191, 201, 206, 208, 215]}, "(0, ζ, 0)": {"ζ = 0": [0, 0, 0, 25, 30, 31, 49, 55, 61, 68, 74, 76, 80, 86, 87, 91, 98, 100, 108, 109, 111, 111, 113, 113, 120, 124, 128, 131, 135, 136, 185, 190, 201, 203, 210, 216], "ζ = 1/4*": [-7, 16, 30, 36, 50, 60, 62, 67, 69, 71, 76, 80, 85, 86, 90, 95, 98, 102, 108, 109, 113, 116, 118, 121, 124, 125, 128, 131, 133, 134, 193, 193, 198, 199, 208, 211], "ζ = 3/8*": [-12, 13, 37, 39, 58, 62, 64, 65, 67, 81, 83, 84, 88, 89, 93, 101, 103, 104, 105, 109, 114, 115, 117, 123, 128, 129, 131, 131, 137, 138, 190, 192, 197, 198, 211, 211], "ζ = 1/2": [-5, -5, 39, 39, 58, 58, 64, 64, 75, 75, 86, 86, 92, 92, 98, 98, 103, 103, 109, 109, 114, 114, 120, 120, 128, 128, 135, 135, 139, 139, 189, 189, 198, 198, 212, 212]}, "(0, 0, ζ)": {"ζ = 0": [0, 0, 0, 25, 30, 31, 49, 55, 61, 68, 74, 76, 80, 86, 87, 91, 98, 100, 108, 109, 111, 111, 113, 113, 120, 124, 128, 131, 135, 136, 185, 190, 201, 203, 210, 216], "ζ = 1/4*": [13, 14, 26, 27, 29, 33, 47, 56, 58, 67, 73, 78, 78, 86, 88, 94, 97, 101, 106, 107, 110, 111, 112, 115, 123, 124, 127, 130, 135, 137, 185, 190, 202, 204, 211, 216], "ζ = 1/2": [19, 21, 23, 30, 36, 39, 50, 54, 56, 67, 67, 78, 80, 84, 88, 96, 96, 103, 104, 107, 110, 112, 112, 120, 123, 124, 124, 129, 136, 137, 185, 190, 203, 205, 213, 216]}}, "density_of_states": {"bin_width_cm-1": 20, "percent_of_modes": [4, 6, 6, 14, 15, 18, 19, 0, 0, 9, 8], "percent_imaginary": 0.9}, "mean_frequency_cm-1": null, "zero_point_energy_meV_per_atom": null, "vibrational_entropy_J_per_K_mol_atoms": null, "isochoric_heat_capacity_J_per_K_mol_atoms": null}, "ground_state": {"method": "r²SCAN+rVV10", "program": "our DFT code", "energy_above_hull_meV_per_atom": 85, "magnetic_order": "antiferromagnetic"}, "notes_on_the_results": {"notes": ["The force constants are from frozen waves at 8 distinct wavevectors, on a superlattice that is at least 8 Å across. The softest waves were calculated again with more k-points. One more wave was calculated, where the interpolation was imaginary.", "It isn't settled whether any mode is imaginary. The lowest calculated mode is 5i cm⁻¹ at q = (0, 1/2, 0). That mode's stiffness is within the calculation's noise of zero. It has 88% of its kinetic energy on Au. Au moves furthest.", "The sums over the modes don't count as values, since they need every mode to be real, which is in doubt. With every imaginary mode, which is 0.9% of all, taken as a real one of the same size, the sums over the zone give a mean frequency of 107 cm⁻¹, a zero-point energy of 19.9 meV per atom, and at 298 K an entropy of 46.1 and a heat capacity of 24.3 J/(K·mol of atoms). The lowest gap in the spectrum runs from 141 to 184 cm⁻¹.", "It's calculated as a metal, without LO–TO splitting, so if the real crystal has a gap, the top of each band of modes may be too low.", "The forces are those of its calculated antiferromagnetic order at 0 K.", "The dispersion's lines are in the reciprocal axes of the conventional cell, and run from Γ up to the wave that doubles the primitive cell. A point with * is interpolated, which is least sure for the lowest branches, and can make a real mode imaginary. On a superlattice under 10 Å across, a low mode with * can be off by half or more, as one was in our test of HfVGe. A mode with * that lies below the lowest calculated one may be the interpolation's own error. Here the interpolation may well make the lowest modes too soft.", "The remaining notes are on the crystal's structure and ground state.", "The ground state's bands, in r²SCAN+rVV10, touch or overlap only slightly, and that functional can close a real gap."]}, "run_times": {"this_property": ["Our DFT code, r²SCAN+rVV10 single point, 146 runs (spin-polarised): from 46 s (24 atoms, 120 k-points) to 22 min (48 atoms, 120 k-points) on 16 vCPUs, summing to 11 h.", "phonopy, phonon spectrum and thermal properties from given force constants (12 atoms): 2 s on 4 vCPUs (Intel Xeon).", "phonopy, phonon density of states from given force constants (12 atoms): 1 s on 4 vCPUs (Intel Xeon).", "phonopy, phonon dispersion from given force constants (12 atoms): 2 s on 4 vCPUs (Intel Xeon).", "Together these used 175 vCPU-hours."]}}